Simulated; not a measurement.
{"formula": "Fr2FeS2", "space_group": "Ibam", "property": "Bader charges", "method": {"name": "r²SCAN+rVV10, with Bader's analysis of the density", "program": "our DFT code", "known_error": "In our tests on over 100 crystals, our DFT code's and VASP's mean charges of an element differed by 0.01 e in the median, and by about 0.3 e at most, in perchlorates, where our DFT code's match a calculation with all the electrons."}, "notes": ["A Bader charge is not an oxidation state: in a salt it's usually smaller, and in an alloy it also counts how the atoms share the space.", "Our own script averages the atoms' charges, and gives any maximum of the density on a bond between two like atoms of a non-metal or metalloid to those atoms.", "The values leave out spin–orbit coupling.", "The remaining notes are on the crystal's structure and ground state.", "Nearly all the compounds of Fr from which the hull is built are copies of like elements' compounds, so a missing competing phase is likelier than usual.", "r²SCAN's large moments can open a gap in a chalcogenide or pnictide of Fe, Co or Ni that is really a metal, as FeSe is, though a real gap may also be over twice as wide.", "r²SCAN+rVV10 can choose the wrong magnetic order, or give one to a crystal that really has none.", "r²SCAN puts the magnetic metals Cr, Fe and Co too low in energy beside many of their compounds, so this crystal's energy above the hull may be too high."], "caution": "The crystal's structure or ground state is in some doubt; see the notes after the results.", "structure": {"cell": {"a": 7.419, "b": 14.098, "c": 6.217}, "sites": [["Fr", "8j", 0.1659, 0.3476, 0], ["Fe", "4a", 0, 0, 0.25], ["S", "8j", 0.1682, 0.0896, 0]], "relaxed_in": "r²SCAN+rVV10", "starting_structure": "a guess, made by putting other elements into another crystal's structure, with its cell estimated from like compounds, by learned potentials and a fit to DFT's volumes"}, "values": {"mean_charges_e": {"Fr": 0.78, "Fe": 0.98, "S": -1.27}, "mean_basin_volumes_Å3": {"Fr": 41.5, "Fe": 12.6, "S": 33.3}}, "ground_state": {"method": "r²SCAN+rVV10", "program": "our DFT code", "energy_above_hull_meV_per_atom": 24, "magnetic_order": "ferromagnetic", "kind_of_order_is_decided_in_this_method": false}, "notes_on_the_results": {"notes": ["The remaining notes are on the crystal's structure and ground state.", "The magnetic order is undecided, since the lowest states are too close to rank with confidence.", "The gap depends on the order: in r²SCAN+rVV10 and on the same k-points, another state, with opposed spins and no net moment, has a gap that is 0.09 eV wider."]}, "run_times": {"this_property": ["Our DFT code, r²SCAN+rVV10 single point with Bader charges (10 atoms, 128 k-points, spin-polarised): 33 s on 16 vCPUs (Intel Xeon)."]}}